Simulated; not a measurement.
{"formula": "Sr3Ca3Ag4", "space_group": "Amm2", "property": "electric field gradients and quadrupole couplings", "method": {"name": "r²SCAN", "program": "dft", "known_error": "In our tests on 74 crystals, 83 quadrupole couplings of various elements lay typically 10% from the measured ones, and within 25% four times in five, though small ones can be far off."}, "notes": ["The gradients are for atoms at rest. Vzz is the tensor's principal value of largest size. A coupling is the size of eQVzz/h, for the isotope's tabulated quadrupole moment Q (Stone, IAEA, INDC(NDS)-0833, 2021). A site's number counts its element's sites in the structure's order."], "caution": "Some of these results are doubtful; see the notes after them.", "structure": {"cell": {"a": 4.56, "b": 11.81, "c": 11.822}, "sites": [["Sr", "2a", 0, 0, 0], ["Sr", "4d", 0, 0.1687, 0.3358], ["Ca", "2a", 0, 0, 0.6653], ["Ca", "4e", 0.5, 0.2459, 0.5864], ["Ag", "2b", 0.5, 0, 0.213], ["Ag", "2b", 0.5, 0, 0.4643], ["Ag", "4e", 0.5, 0.1209, 0.829]], "relaxed_in": "r²SCAN", "starting_structure": "a calculated one from the Alexandria database"}, "values": {"sites": {"Sr1": {"Vzz_1e21_V_per_m2": 2.9, "asymmetry": 0.6, "isotope": "87Sr", "quadrupole_coupling_size_MHz": 21.4, "highest_NQR_line_MHz": 3.46}, "Sr2": {"Vzz_1e21_V_per_m2": 2.57, "asymmetry": 0.96, "isotope": "87Sr", "quadrupole_coupling_size_MHz": 19.0, "highest_NQR_line_MHz": 2.91}, "Ca1": {"Vzz_1e21_V_per_m2": -0.98, "asymmetry": 0.98, "isotope": "43Ca", "quadrupole_coupling_size_MHz": 0.967, "highest_NQR_line_MHz": 0.186}, "Ca2": {"Vzz_1e21_V_per_m2": 0.96, "asymmetry": 0.46, "Vzz_axis": "along a", "isotope": "43Ca", "quadrupole_coupling_size_MHz": 0.945, "highest_NQR_line_MHz": 0.198}, "Ag1": {"Vzz_1e21_V_per_m2": 3.95, "asymmetry": 0.8}, "Ag2": {"Vzz_1e21_V_per_m2": -3.62, "asymmetry": 0.09}, "Ag3": {"Vzz_1e21_V_per_m2": -4.24, "asymmetry": 0.58}}}, "ground_state": {"method": "r²SCAN", "program": "dft", "energy_above_hull_meV_per_atom": 9, "magnetic_order": "none"}, "notes_on_the_results": {"notes": ["At Sr1, Sr2, Ag1, Ag2 and Ag3, a coarser mesh of k-points may change the gradient by up to a quarter, or by 0.04 × 10²¹ V/m² where it is small.", "Where the asymmetry is near 1, Vzz's sign and axis say little."]}, "run_times": {"this_property": ["r²SCAN single point with electric field gradients, 2 runs (10 atoms): 21 s (576 k-points) and 38 s (1,200 k-points) on 16 vCPUs (AMD EPYC)."]}}